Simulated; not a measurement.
{"formula": "MnIn2SeS3", "space_group": "P1", "property": "orbital make-up of the electronic states", "method": {"name": "r²SCAN+rVV10, with Löwdin's projections of the states", "program": "our DFT code", "known_error": "In our tests on 61 crystals, our DFT code and VASP agreed within 0.05 eV on a centre and 1 point on a share nine times in ten, but another choice of orbitals often changes a share by 10 to 60% of itself, and typically moves a centre by 0.1 eV, or by 0.3 for an early metal's d and 0.7 for a metal's p."}, "notes": ["Our DFT code projects the states on free atoms' orbitals, made orthogonal by Löwdin's method, and our own script averages over energy, so counts and shares are approximate.", "A shell's centre is the mean energy of the middle 80% of its filled states, over all its element's atoms, and its marks are the means around their 10% and 90% points. Its count includes its share of the bonds, so a formally empty shell has one too.", "The shares of the highest filled and the lowest empty state are means over any states that are degenerate with them. Those within 0.3 eV can differ, since a flatter band nearby can outweigh that state.", "The rest of the states lies in shells that aren't named, such as most elements' outer s, or in no orbital, as between the atoms. Most metals' empty p shells aren't projected on, so their neighbours' counts and shares take in part of that weight.", "These states are calculated without spin–orbit coupling, which would split In 5p and Se 4p.", "The remaining notes are on the crystal's structure and ground state.", "Without a U, the gap in r²SCAN+rVV10 of a compound with moments on an open d shell can be several times too narrow.", "r²SCAN+rVV10 can choose the wrong magnetic order, or give one to a crystal that really has none."], "structure": {"cell": {"a": 5.595, "b": 5.634, "c": 6.836, "alpha": 113.71, "beta": 113.7, "gamma": 90.39}, "sites": [["Mn", "1a", 0, 0, 0], ["In", "1a", 0.2358, 0.7473, 0.4897], ["In", "1a", 0.4888, 0.5038, 0.9924], ["Se", "1a", 0.6385, 0.1366, 0.7183], ["S", "1a", 0.0934, 0.6168, 0.7373], ["S", "1a", 0.3769, 0.3648, 0.2511], ["S", "1a", 0.8595, 0.8963, 0.2511]], "relaxed_in": "r²SCAN+rVV10", "starting_structure": "a calculated one from the Open Quantum Materials Database"}, "values": {"filled_shells": {"Mn 3d": {"electrons_per_atom": 5.3, "centre_eV": -2.4, "lower_mark_eV": -3.7, "upper_mark_eV": -0.6}, "In 5s": {"electrons_per_atom": 1.0, "centre_eV": -6.37, "lower_mark_eV": -12.8, "upper_mark_eV": -3.8}, "In 5p": {"electrons_per_atom": 1.6, "centre_eV": null, "lower_mark_eV": null, "upper_mark_eV": -1.6}, "Se 4p": {"electrons_per_atom": 4.6, "centre_eV": -2.21, "lower_mark_eV": -4.7, "upper_mark_eV": -0.6}, "S 3p": {"electrons_per_atom": 4.8, "centre_eV": -2.54, "lower_mark_eV": -5.0, "upper_mark_eV": -0.8}}, "shares_within_0.3_eV_of_the_valence_band_top_percent": {"S 3p": 45, "Se 4p": 26, "Mn 3d": 23, "In 5p": 2, "In 5s": 1, "the rest": 4}, "shares_within_0.3_eV_of_the_conduction_band_bottom_percent": {"In 5s": 36, "S 3p": 18, "Se 4p": 9, "Mn 3d": 6, "In 5p": 2, "the rest": 29}, "shares_of_the_highest_filled_state_percent": {"S 3p": 40, "Se 4p": 35, "Mn 3d": 19, "In 5p": 2, "the rest": 3}, "shares_of_the_lowest_empty_state_percent": {"In 5s": 38, "S 3p": 16, "Se 4p": 8, "Mn 3d": 2, "the rest": 35}}, "ground_state": {"method": "r²SCAN+rVV10", "program": "our DFT code", "energy_above_hull_meV_per_atom": 48, "magnetic_order": "antiferromagnetic"}, "notes_on_the_results": {"notes": ["Part of In 5p lies far down, among the s bands, which pull its lower mark down to −12.6 eV, and can pull its centre too, which comes out at −5.61 eV, so neither is given as a value.", "Energies are from the valence-band top, and states are counted down to −12 eV, or −17 for In 5s, In 5p, Se 4p and S 3p. A shell may have gaps between its marks, so its centre is a mean and needn't be a level. Weight in a distant band can pull a mark far out, and the centre too."]}, "run_times": {"this_property": ["Our DFT code, r²SCAN+rVV10 single point with density of states (14 atoms, 60 k-points, 648-point k-mesh for the density of states, spin-polarised): 2.1 min on 16 vCPUs (AMD EPYC)."]}}